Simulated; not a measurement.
{"series": "H that leaves one passivated site, to end in a nearby bond (at H119, a dangling bond on Si, backed by three Si (a centre of the Pb family)) in a stack of Si₄O₅N₂ on Si(001), by the charge", "what_changes": "the charge", "about": "These values are gathered from the members' own records, and the series may have further members that aren't given here. A pair of members is compared in the methods that have both. The methods disagree on it if two put it in opposite orders, each by more than any stated margin, and it's otherwise too close to tell if one is within that margin. Signs are counted likewise. A percentage is null where the mean size is within the margin. Agreement between methods doesn't show that they're right.", "quantities": [{"quantity": "the reverse barrier, in eV", "methods_and_checks": ["Plane-wave PAW DFT, with waves that fade out about a cutoff of 510 eV and end at 561, the one k-point (¼, ¼, ¼) and 0.01 eV of Gaussian smearing. A learned potential proposed each route, and r²SCAN and HSE06 each relaxed its ends and its elastic band, unless a member's note says otherwise. The other hybrids are single points on HSE06's path, and the other functionals on r²SCAN's. Each member has its own lowest route, so the partner atoms can differ, as well as what the series changes. A route has a start and an end. Each is this route's own local minimum, with the reactants or the products side by side, and their lowest form can lie well under it. Against 10 measured activation energies of H₂'s reaction with dangling bonds and of the H's loss, with zero-point terms, HSE06 was 0.35 eV off on average (16% of their size). That missed our marks, but beat predicting no change between like cases. The others' mean misses were: HISS 0.36 eV (17%), r²SCAN 0.39 eV (18%). At the Si and Ge of a channel, its barriers counted from H₂ in the gas were on average 0.33 eV too low (21%), and its energies to free an H atom 0.48 eV too high (18%). Some of the measured barriers count from H₂ dissolved in the oxide, which could move that first error by 0.1 eV (6%) either way. Those are all in Si, SiGe, SiC or SiO₂, and no other material's, passivant's or step's energy was checked."], "members": [{"member": "−1", "note": "It breaks Si103–Si117 and Si112–H237. It forms Si103–H237 and Si117–H237. In HSE06 and r²SCAN the program warned that an end may lie above its minimum, which would make the barrier from it too low. In HSE06 the path passes a well of at least 1.95 eV, so it is more than one step, and only one of its tops was climbed. In HSE06 the path dips at least 1.95 eV under its end on that side of the top, so the barrier from that dip is higher. In r²SCAN the path passes a well of at least 1.63 eV, so it is more than one step, and only one of its tops was climbed. In r²SCAN the path dips at least 1.63 eV under its end on that side of the top, so the barrier from that dip is higher. In r²SCAN another route's end, with the products placed otherwise, lies 0.09 eV under this one's, so the barrier from there is that much higher.", "HSE06": 0.38, "HISS": 0.39}, {"member": "no added charge", "note": "It breaks Si93–Si103 and Si112–H237. It forms Si93–H237 and Si103–H237.", "HSE06": 0.55, "HISS": 0.61, "r²SCAN": 0.53, "RPBE": 0.47}, {"member": "+1", "note": "It breaks Si93–Si103 and Si112–H237. It forms Si93–H237 and Si103–H237. In r²SCAN another route's end, with the products placed otherwise, lies 0.16 eV under this one's, so the barrier from there is that much higher.", "HSE06": 0.43, "HISS": 0.54, "r²SCAN": 0.42}], "agreement": {"margin": 0.05, "all methods": {"on_each_member's_sign": {"agree": 3, "disagree": 0}, "on_each_pair's_order": {"agree": 2, "disagree": 0, "too_close_to_tell": 1}}, "HISS against HSE06": {"on_each_member's_sign": {"agree": 3, "disagree": 0}, "on_each_pair's_order": {"agree": 2, "disagree": 0, "too_close_to_tell": 1}, "mean_difference": 0.06, "mean_absolute_difference_as_percent_of_the_mean_size": 13.2, "mean_absolute_difference_in_changes_between_members_as_percent_of_their_mean_size": 58.8}, "r²SCAN against HSE06": {"on_each_member's_sign": {"agree": 2, "disagree": 0}, "on_each_pair's_order": {"agree": 1, "disagree": 0}, "mean_difference": -0.015, "mean_absolute_difference_as_percent_of_the_mean_size": 3.1, "mean_absolute_difference_in_changes_between_members_as_percent_of_their_mean_size": 8.3}}}, {"quantity": "the top's height over the separated reactants, with the site neutral, any molecule in the gas and any carrier at the band edge of Si, in eV", "methods_and_checks": ["Plane-wave PAW DFT, with waves that fade out about a cutoff of 510 eV and end at 561, the one k-point (¼, ¼, ¼) and 0.01 eV of Gaussian smearing. A learned potential proposed each route, and r²SCAN and HSE06 each relaxed its ends and its elastic band, unless a member's note says otherwise. The other hybrids are single points on HSE06's path, and the other functionals on r²SCAN's. Each member has its own lowest route, so the partner atoms can differ, as well as what the series changes. A route has a start and an end. Each is this route's own local minimum, with the reactants or the products side by side, and their lowest form can lie well under it. Against 10 measured activation energies of H₂'s reaction with dangling bonds and of the H's loss, with zero-point terms, HSE06 was 0.35 eV off on average (16% of their size). That missed our marks, but beat predicting no change between like cases. The others' mean misses were: HISS 0.36 eV (17%), r²SCAN 0.39 eV (18%). At the Si and Ge of a channel, its barriers counted from H₂ in the gas were on average 0.33 eV too low (21%), and its energies to free an H atom 0.48 eV too high (18%). Some of the measured barriers count from H₂ dissolved in the oxide, which could move that first error by 0.1 eV (6%) either way. Those are all in Si, SiGe, SiC or SiO₂, and no other material's, passivant's or step's energy was checked."], "members": [{"member": "−1", "note": "It breaks Si103–Si117 and Si112–H237. It forms Si103–H237 and Si117–H237. In HSE06 and r²SCAN the program warned that an end may lie above its minimum, which would make the barrier from it too low. In HSE06 the path passes a well of at least 1.95 eV, so it is more than one step, and only one of its tops was climbed. In HSE06 the path dips at least 1.95 eV under its end on that side of the top, so the barrier from that dip is higher. In r²SCAN the path passes a well of at least 1.63 eV, so it is more than one step, and only one of its tops was climbed. In r²SCAN the path dips at least 1.63 eV under its end on that side of the top, so the barrier from that dip is higher. In r²SCAN another route's end, with the products placed otherwise, lies 0.09 eV under this one's, so the barrier from there is that much higher.", "HSE06": 2.79, "HISS": 3.0, "r²SCAN": 2.74}, {"member": "no added charge", "note": "It breaks Si93–Si103 and Si112–H237. It forms Si93–H237 and Si103–H237.", "HSE06": 2.55, "HISS": 2.76, "r²SCAN": 2.44, "RPBE": 2.34}, {"member": "+1", "note": "It breaks Si93–Si103 and Si112–H237. It forms Si93–H237 and Si103–H237. In r²SCAN another route's end, with the products placed otherwise, lies 0.16 eV under this one's, so the barrier from there is that much higher.", "HSE06": 2.1, "HISS": 2.07, "r²SCAN": 2.22}], "agreement": {"margin": 0.05, "all methods": {"on_each_member's_sign": {"agree": 3, "disagree": 0}, "on_each_pair's_order": {"agree": 3, "disagree": 0}}, "HISS against HSE06": {"on_each_member's_sign": {"agree": 3, "disagree": 0}, "on_each_pair's_order": {"agree": 3, "disagree": 0}, "mean_difference": 0.13, "mean_absolute_difference_as_percent_of_the_mean_size": 6.0, "mean_absolute_difference_in_changes_between_members_as_percent_of_their_mean_size": 34.8}, "r²SCAN against HSE06": {"on_each_member's_sign": {"agree": 3, "disagree": 0}, "on_each_pair's_order": {"agree": 3, "disagree": 0}, "mean_difference": -0.0133, "mean_absolute_difference_as_percent_of_the_mean_size": 3.8, "mean_absolute_difference_in_changes_between_members_as_percent_of_their_mean_size": 33.3}}}]}